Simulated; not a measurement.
{"formula": "Ag3MoBr2Cl6", "space_group": "C2/m", "property": "magnetic ground state among collinear orders", "method": {"name": "r²SCAN+U+rVV10 (U = 2.7 eV on Mo)", "program": "dft", "known_error": "On oxides and halides with a U in our tests, it told rightly whether a magnet has a net moment or is an antiferromagnet in 158 of 184, missed measured ordered moments by 0.3 μB on average, and gave an order to 10 of 11 that really have none. Its competing phases and elements may have used any of our builds. Put on one zero, their energies agreed within 0.13 meV per atom in nine of ten, but about one magnetic run in fifty ended in another state."}, "notes": ["The moments are spins alone, and a site's is that within a sphere whose radius is about 0.4 of its atom's shortest bond. That holds only a third to three quarters of a 4d or 5d ion's spin.", "A label such as Ag1 counts that element's sites, in the structure's order.", "The polarisation is averaged over about 0.1 eV."], "caution": "Some of these results are doubtful; see the notes after them.", "values": {"magnetic_order": "ferrimagnetic", "kind_of_order_is_decided_in_this_method": true, "net_moment_μB_per_formula_unit": 1.05, "magnetisation_T": 0.042, "site_moments_μB": {"Ag1": -0.14, "Ag2": -0.25, "Mo": 1.98, "Br": -0.22, "Cl1": -0.08, "Cl2": [-0.05, -0.08]}, "spin_polarisation_at_fermi_level_percent": 18, "list_of_orders": [{"order": "parallel spins on Mo with Ag2 opposed", "energy_meV_per_magnetic_atom": 0}, {"order": "spins opposed in all of the Mo–Mo pairs at 5.77 Å and none at 7.74 Å", "energy_meV_per_magnetic_atom": 5.9}, {"order": "spins opposed in all of the Mo–Mo pairs at 5.77 Å and all at 7.74 Å", "energy_meV_per_magnetic_atom": 121}, {"order": "no moments", "energy_meV_per_magnetic_atom": 1538}]}, "structure": {"cell": {"a": 13.609, "b": 7.375, "c": 5.767, "beta": 91.54}, "sites": [["Ag", "2a", 0, 0, 0], ["Ag", "4f", 0.25, 0.25, 0.5], ["Mo", "2d", 0, 0.5, 0.5], ["Br", "4i", 0.179, 0, 0.2265], ["Cl", "4i", 0.3571, 0, 0.7447], ["Cl", "8j", 0.0801, 0.2632, 0.7368]], "relaxed_in": "r²SCAN+U+rVV10 (U = 2.7 eV on Mo)", "starting_structure": "a calculated one from the Alexandria database"}, "ground_state": {"method": "r²SCAN+U+rVV10", "program": "dft", "energy_above_hull_meV_per_atom": 19}, "notes_on_the_results": {"notes": ["By their coarse meshes of k-points, the list's energies can be several meV off.", "This is the lowest state found from 14 collinear starts. The list's distances and energies, per Mo, are from rougher runs with fewer k-points, on the structure relaxed from parallel spins. With the two compared states relaxed and with the full k-points, the best other state whose large spins aren't parallel lies 4.7 meV per Mo higher.", "In its magnetic order, a distortion strains the crystal by up to 1.2% and shifts atoms by up to 0.09 Å, which is averaged out in the structure that is given.", "The electrons with a U may settle in several states, and this is the lowest that a search found in this cell.", "The minority spin has a gap of 3.19 eV, with the Fermi level within 0.05 eV of its lower edge.", "The crystal comes out as a metal with its U, which suits insulators: a U favours moments, and an order of charges or orbitals that would open a gap can be missed."]}}